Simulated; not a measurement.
{"formula": "CsLiBaI4", "space_group": "P2_1/m", "property": "electric field gradients and quadrupole couplings", "method": {"name": "r²SCAN+rVV10", "program": "dft", "known_error": "In our tests on 74 crystals, 83 quadrupole couplings of various elements lay typically 10% from the measured ones, and within 25% four times in five, though small ones can be far off."}, "notes": ["The gradients are for atoms at rest. Vzz is the tensor's principal value of largest size. A coupling is the size of eQVzz/h, for the isotope's tabulated quadrupole moment Q (Stone, IAEA, INDC(NDS)-0833, 2021). A site's number counts its element's sites in the structure's order.", "Spin–orbit coupling is left out, which can move the gradients at and beside I. In our tests it moved some heavy elements' by next to nothing, and Bi's in Bi₂Se₃ by over half.", "The remaining notes are on the crystal's structure and ground state.", "The gap of a halide in r²SCAN+rVV10 is typically 25 to 35% too narrow, by our tests.", "With spin–orbit coupling a gap in r²SCAN+rVV10 is usually too narrow, so it needn't be nearer the real one than the gap without."], "caution": "Some of these results are doubtful; see the notes after them.", "structure": {"cell": {"a": 7.654, "b": 7.997, "c": 10.451, "beta": 110.33}, "sites": [["Cs", "2e", 0.2487, 0.25, 0.4373], ["Li", "2e", 0.7122, 0.25, 0.8076], ["Ba", "2e", 0.271, 0.25, 0.9463], ["I", "2e", 0.902, 0.25, 0.6349], ["I", "2e", 0.9157, 0.25, 0.077], ["I", "4f", 0.4727, 0.5084, 0.7686]], "relaxed_in": "r²SCAN+rVV10", "starting_structure": "a calculated one from the Alexandria database"}, "values": {"sites": {"Cs": {"Vzz_1e21_V_per_m2": -3.13, "asymmetry": 0.45, "isotope": "133Cs", "quadrupole_coupling_size_MHz": 0.26, "highest_NQR_line_MHz": 0.055}, "Li": {"Vzz_1e21_V_per_m2": -0.027, "asymmetry": 0.31, "isotope": "7Li", "quadrupole_coupling_size_MHz": 0.026, "highest_NQR_line_MHz": 0.013}, "Ba": {"Vzz_1e21_V_per_m2": -5.68, "asymmetry": 0.98, "isotope": "137Ba", "quadrupole_coupling_size_MHz": 32.4, "highest_NQR_line_MHz": 18.6}, "I1": {"Vzz_1e21_V_per_m2": -5.21, "asymmetry": 0.78, "Vzz_axis": "along b", "isotope": "127I", "quadrupole_coupling_size_MHz": 86.7, "highest_NQR_line_MHz": 23.8}, "I2": {"Vzz_1e21_V_per_m2": 1.36, "asymmetry": 0.82, "Vzz_axis": "towards a neighbouring Li", "isotope": "127I", "quadrupole_coupling_size_MHz": 22.6, "highest_NQR_line_MHz": 6.16}, "I3": {"Vzz_1e21_V_per_m2": -5.98, "asymmetry": 0.53, "Vzz_axis": "at 13° to its shortest bond (to Li)", "isotope": "127I", "quadrupole_coupling_size_MHz": 99.5, "highest_NQR_line_MHz": 28.5}}}, "ground_state": {"method": "r²SCAN+rVV10", "program": "dft", "energy_above_hull_meV_per_atom": 22, "magnetic_order": "none"}, "notes_on_the_results": {"notes": ["By Löwdin's projections, I1's p orbital along the axis of Vzz holds 1.85 electrons, and the two across it 1.82 each on average; I2's p orbital along the axis of Vzz holds 1.82 electrons, and the two across it 1.83 each on average; I3's p orbital along the axis of Vzz holds 1.86 electrons, and the two across it 1.79 each on average. These counts move charge from anions to cations, so they compare only between sites with like neighbours, and to about 0.03 electron. In our tests an imbalance of under 0.2 electron followed the gradient poorly.", "Where the asymmetry is near 1, Vzz's sign and axis say little."]}, "run_times": {"this_property": ["r²SCAN+rVV10 single point with electric field gradients (14 atoms, 72 k-points): 19 s on 16 vCPUs (Intel Xeon).", "r²SCAN+rVV10 single point (14 atoms, 72 k-points): 36 s on 16 vCPUs (Intel Xeon).", "Together these used 15 vCPU-minutes."]}}